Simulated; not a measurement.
{"molecule": "IrCp(CO)(PF3)", "what": "The cross section and rate for the ionisation of carbonyl(cyclopentadienyl)(trifluorophosphine)iridium by electrons, with its polarisability, in the gas", "formula": "C6H5F3IrOP", "ligands": {"Cp": "cyclopentadienyl", "CO": "carbonyl", "PF3": "trifluorophosphine"}, "about": "Each species is calculated as one molecule in vacuum, in its lowest form found. Molecules are chosen to fill series, and some have never been made.", "series": ["The ions of MCp(CO)(PF3), in the gas", "The ions of IrCp(CO)L (L neutral), in the gas"], "method": {"structure": "The lowest form found of the neutral, a singlet, from starts that the learned potential OrbMol-v2 proposed. It was relaxed in ωB97X-D3(BJ), in PySCF.", "cross_section": "The binary-encounter-Bethe (BEB) model of Kim and Rudd (Phys. Rev. A 50, 3954), a formula with no fitted constant, on the binding and kinetic energies of Hartree–Fock orbitals from PySCF 2.15.1. Those are in def2-TZVP. The level with the largest share (98%) of the orbital that ωB97X-D3(BJ)'s ion lacks is moved to ωB97M-V's vertical ionisation energy, as is any that lies above that, and the others keep Hartree–Fock's energies, which are often too deep. The rates depend strongly on those levels, so they're rougher than the peak. It's the total over all the ions that a collision gives, but leaves out excitation followed by autoionisation. Orbitals of like energies are listed together. Atoms beyond Ne have that basis uncontracted, and SBKJC core potentials, after Huo and Kim (Chem. Phys. Lett. 319, 576). Ionisation from those cores is left out.", "on_G₀W₀'s_levels": "The same sum, on ωB97X-D3(BJ)'s orbitals in that basis, with their binding energies from PySCF's G₀W₀ (density-fitted, by analytic continuation), and with no level moved. Each estimates a band of the photoelectron spectrum, without spin–orbit coupling, though beyond about 20 eV a real band often breaks up into satellites. Levels that DFT puts deeper than 40 eV only keep DFT's energies, and are marked so. A level's make-up is Löwdin's, in the free atoms' orbitals.", "dipole_and_polarisability": "ωB97M-V without its VV10 term, in PySCF, with all electrons in x2c-TZVPPall and diffuse functions. The polarisability is the electronic part alone, from the dipole in small static fields."}, "checks_against_measurements": ["On 1 measured peak cross section of a transition metal's compound, BEB on Hartree–Fock's levels is off by 0.30 Å² (2.0%), but that is too few to judge. BEB on G₀W₀'s levels is off by 9.7%.", "The rates, and the cross sections away from the peak, aren't checked.", "On 23 measured first photoelectron bands of transition metals' compounds (mostly closed shells), G₀W₀ is off by a mean of 0.25 eV (2.6%) and at most 0.7 eV, which passes the limit of 5% that was set beforehand. Their deeper levels aren't checked.", "On 16 measured polarisabilities (of hydrides, halides, three metallocenes and OsO4), ωB97M-V is off by a mean of 0.31 Å³ (3.6%), which passes the limit of 6% that was set beforehand, as do its trends. It had no case like this one, so this counts as unchecked."], "vertical_ionisation_energy_eV": {"ωB97M-V": 7.79, "PBE0-D3(BJ)": 7.74, "r²SCAN-D4": 7.67, "B2GP-PLYP-D3(BJ)": 7.84}, "Hartree–Fock_orbitals_[binding_eV,kinetic_eV,electrons]": [[7.9, 36.7, 2, "moved to the ionisation energy"], [10.1, 50.7, 2], [10.5, 33.3, 2], [11.1, 54.7, 2], [12.0, 53.2, 2], [12.1, 43.6, 2], [14.6, 39.2, 2], [15.2, 36.7, 4], [15.6, 36.5, 2], [16.3, 34.7, 2], [16.5, 42.0, 2], [17.0, 51.8, 4], [18.2, 89.8, 4], [18.5, 70.2, 4], [19.7, 81.3, 4], [20.3, 28.0, 2], [21.0, 36.1, 2], [21.0, 52.7, 4], [21.5, 73.7, 4], [22.0, 60.8, 2], [25.1, 61.8, 2], [27.2, 41.3, 4], [33.0, 37.8, 2], [40.3, 77.0, 2], [44.5, 104.7, 4], [46.0, 92.6, 2], [66.9, 59.9, 6], [114.3, 45.7, 2], [307.2, 436.0, 12], [561.3, 794.4, 2], [716.7, 1013.4, 6]], "BEB_cross_section_Å²": {"8 eV": 0.0448, "10 eV": 0.495, "12 eV": 1.34, "15 eV": 3.1, "20 eV": 6.74, "30 eV": 13.7, "50 eV": 20.3, "70 eV": 22.4, "100 eV": 22.6, "200 eV": 19.0, "500 eV": 11.7, "1000 eV": 7.25}, "its_peak": {"eV": 87, "Å²": 22.7}, "BEB_rate_coefficient_for_Maxwellian_electrons_m³_per_s": {"kT = 2 eV": {"value": 7.5e-16, "with_the_methods'_highest_and_lowest_ionisation_energies": [7.3e-16, 7.9e-16]}, "kT = 3 eV": {"value": 4.8e-15, "with_the_methods'_highest_and_lowest_ionisation_energies": [4.7e-15, 4.9e-15]}, "kT = 5 eV": {"value": 2.8e-14, "with_the_methods'_highest_and_lowest_ionisation_energies": [2.7e-14, 2.8e-14]}, "kT = 10 eV": {"value": 1.4e-13, "with_the_methods'_highest_and_lowest_ionisation_energies": [1.4e-13, 1.4e-13]}}, "on_G₀W₀'s_levels": {"G₀W₀_levels_[binding_eV,kinetic_eV,electrons,make-up]": [[7.7, 41.4, 2, "54% C 2p, 24% Ir 5d"], [8.4, 50.6, 2, "76% Ir 5d"], [9.4, 54.8, 2, "81% Ir 5d"], [10.1, 37.5, 2, "70% C 2p"], [10.5, 53.9, 2, "67% Ir 5d"], [11.0, 43.5, 2, "49% C 2p, 43% Ir 5d"], [13.2, 47.9, 2, "38% C 2p, 21% F 2p"], [13.8, 37.4, 4, "76% C 2p"], [14.1, 37.1, 2, "69% C 2p"], [14.8, 37.7, 2, "62% C 2p, 23% H 1s"], [15.1, 54.0, 2, "35% C 2p, 32% F 2p"], [15.1, 64.7, 2, "40% F 2p, 24% O 2p"], [15.3, 54.7, 2, "47% O 2p, 30% C 2p"], [15.6, 87.7, 4, "90% F 2p"], [15.9, 68.4, 2, "50% F 2p, 25% O 2p"], [16.2, 58.7, 2, "35% O 2p, 22% C 2p"], [17.1, 80.1, 4, "92% F 2p"], [18.3, 61.0, 2, "58% F 2p"], [18.5, 35.7, 4, "47% C 2p, 22% H 1s"], [18.8, 42.0, 2, "40% C 2p, 22% C 2s"], [18.9, 54.5, 2, "27% C 2s"], [18.9, 66.6, 2, "59% F 2p"], [19.0, 74.9, 2, "82% F 2p"], [22.3, 60.9, 2, "54% F 2p, 25% P 3s"], [23.3, 42.2, 4, "55% C 2s, 29% C 2p"], [27.8, 38.3, 2, "61% C 2s, 26% C 2p"], [34.0, 78.1, 2, "57% O 2s"], [37.9, 105.4, 4, "88% F 2s"], [39.4, 90.0, 2, "75% F 2s"], [59.7, 60.6, 4, "98% Ir 5p", "DFT's"], [60.5, 60.0, 2, "97% Ir 5p", "DFT's"], [103.1, 46.7, 2, "95% Ir 5s", "DFT's"], [281.1, 435.4, 12, "99% C 1s", "DFT's"], [524.6, 793.7, 2, "100% O 1s", "DFT's"], [674.8, 1012.8, 6, "100% F 1s", "DFT's"]], "BEB_cross_section_Å²": {"8 eV": 0.0633, "10 eV": 0.79, "12 eV": 2.14, "15 eV": 4.42, "20 eV": 9.43, "30 eV": 17.6, "50 eV": 24.9, "70 eV": 26.9, "100 eV": 26.8, "200 eV": 22.2, "500 eV": 13.5, "1000 eV": 8.35}, "its_peak": {"eV": 82, "Å²": 27.1}, "BEB_rate_coefficient_for_Maxwellian_electrons_m³_per_s": {"kT = 2 eV": 1.1e-15, "kT = 3 eV": 6.9e-15, "kT = 5 eV": 3.8e-14, "kT = 10 eV": 1.8e-13}, "agreement": "Its first level, at 7.68 eV, is 2% below ωB97M-V's vertical ionisation energy without its spin–orbit shift. Its peak is 19% above that on Hartree–Fock's levels, and its rate at kT = 3 eV is 44% above theirs."}, "in_ωB97M-V": {"dipole_moment_D": 3.69, "mean_polarisability_Å³": 18.5}, "atoms_in_ωB97X-D3(BJ)_Å": "Ir 0.000 0.000 0.000; C -0.527 1.548 1.588; C -1.737 0.910 1.121; C -1.686 -0.467 1.470; C -0.406 -0.696 2.078; C 0.283 0.563 2.201; H -0.289 2.607 1.492; H -2.567 1.413 0.626; H -2.456 -1.213 1.286; H -0.053 -1.650 2.469; H 1.258 0.719 2.660; C 0.034 0.811 -1.671; O 0.043 1.323 -2.700; F 2.638 -1.818 -0.034; P 1.275 -1.533 -0.751; F 0.779 -3.019 -0.750; F 1.794 -1.471 -2.220", "run_times": ["ωB97X-D3(BJ) relaxations of a neutral species, with its vibrations, and its single points in four functionals and with spin–orbit coupling, and its ions at that structure, its Hartree–Fock orbitals and its dipole in small fields, in PySCF (17 atoms): 1,748 s on 16 vCPUs (AMD EPYC).", "ωB97X-D3(BJ) single points of a neutral and its cation, with the neutral's Hartree–Fock orbitals and G0W0 levels, in PySCF (17 atoms): 268 s on 16 vCPUs (AMD EPYC)."]}